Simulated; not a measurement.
{"formula": "Ir4GaAl3", "space_group": "P4/mmm", "property": "Mössbauer parameters", "of": {"nucleus": "193Ir"}, "method": {"name": "r²SCAN", "program": "dft", "known_error": "These runs use's own PAW data, which differ from the ground state's."}, "notes": ["Spin–orbit coupling is left out, which can move the gradients at and beside Ir. In our tests it moved some heavy elements' by next to nothing, and Bi's in Bi₂Se₃ by over half."], "caution": "Some of these results are doubtful; see the notes after them.", "values": {"sites": {"Ir1": {"isomer_shift_mm_per_s": -0.9, "quadrupole_splitting_mm_per_s": -0.03}, "Ir2": {"isomer_shift_mm_per_s": -0.54, "quadrupole_splitting_mm_per_s": -0.06}}, "mean_isomer_shift_mm_per_s": -0.72}, "structure": {"cell": {"a": 3.002, "c": 12}, "sites": [["Ir", "2g", 0, 0, 0.1266], ["Ir", "2g", 0, 0, 0.3755], ["Ga", "1c", 0.5, 0.5, 0], ["Al", "1d", 0.5, 0.5, 0.5], ["Al", "2h", 0.5, 0.5, 0.2511]], "relaxed_in": "r²SCAN", "starting_structure": "a calculated one from the Alexandria database"}, "ground_state": {"method": "r²SCAN", "program": "dft", "energy_above_hull_meV_per_atom": 6, "magnetic_order": "none"}, "notes_on_the_results": {"notes": ["The parameters are for atoms at rest. Velocities are for the γ ray of 73 keV. The splitting has the sign of eQVzz, for the ground level's tabulated quadrupole moment Q of +751 mb (Stone, IAEA, INDC(NDS)-0833, 2021). A site's number counts its element's sites in the structure's order.", "At Ir1, a coarser mesh of k-points changes the quadrupole splitting by 0.01 mm/s.", "So its gradient, in 10²¹ V/m², isn't given as a value: Vzz = −0.23 along c and η = 0.", "At Ir2, a coarser mesh of k-points changes the quadrupole splitting by 0.03 mm/s.", "So its gradient, in 10²¹ V/m², isn't given as a value: Vzz = −0.41 along c and η = 0.", "By Löwdin's projections in the DFT code, Ir1's d orbitals hold 8.18 electrons, and dxy + dx²−y² − (dxz + dyz)/2 − dz² is 0.00, with z along the axis of Vzz; Ir2's d orbitals hold 8.20 electrons, and dxy + dx²−y² − (dxz + dyz)/2 − dz² is 0.00, with z along the axis of Vzz. These counts move charge from anions to cations, so they compare only between sites with like neighbours, and to about 0.03 electron. A positive imbalance makes Vzz more positive, but uneven p orbitals, which aren't counted, often outweigh it.", "The isomer shift is against Ir metal, from the density at the nucleus by a straight line that is fitted to the measured shifts of 7 sites. So few sites make the known error itself unsure, and five of them are complex ions, which we calculated in salts of our own choice."]}, "run_times": {"this_property": ["r²SCAN single point with electric field gradients (8 atoms, 3,610 k-points): 37 s on 4 vCPUs (Intel Xeon).", "r²SCAN single point with electric field gradients on a coarser k-mesh as a check (8 atoms, 1,734 k-points): 26 s on 4 vCPUs (Intel Xeon).", "r²SCAN single point (8 atoms, 768 k-points): 16 s on 4 vCPUs (AMD EPYC).", "Together these used 5.3 vCPU-minutes."]}}